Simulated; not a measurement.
{"formula": "Ba(NH3)2Br2", "space_group": "R-3m", "property": "lattice thermal conductivity", "of": {"temperature_K": 600}, "method": {"name": "the phonons' Boltzmann equation with three-phonon, four-phonon and isotope scattering, and wave-like tunnelling between branches, on forces from r²SCAN+rVV10", "program": "The DFT code, phono3py 4.13 and FourPhonon 1.3, with our own scripts for the force constants", "known_error": "In our tests near 300 K, some in PBEsol, crystals that were too anharmonic for this method or had imaginary modes came out at 0.3 to 4 times the measured value."}, "notes": ["The crystal is taken as perfectly ordered, and any mixing of its elements on one kind of site, as in a solid solution, would usually lower the conductivity, and greatly if their masses differ widely.", "Wavevectors q are in the reciprocal axes of the conventional cell.", "The remaining notes are on the crystal's structure and ground state.", "The gap in r²SCAN+rVV10 is typically 20 to 30% too narrow, by our tests."], "caution": "Some of these results are doubtful; see the notes after them.", "values": {"conductivity_W_per_m_K": null}, "structure": {"cell": {"a": 5.489, "c": 17.933}, "sites": [["Ba", "3a", 0, 0, 0], ["N", "6c", 0, 0, 0.1641], ["H", "18h", 0.0985, 0.9015, 0.1866], ["Br", "6c", 0, 0, 0.3928]], "relaxed_in": "r²SCAN+rVV10", "starting_structure": "a calculated one from the Alexandria database"}, "ground_state": {"method": "r²SCAN+rVV10", "program": "dft", "energy_above_hull_meV_per_atom": 0, "magnetic_order": "none"}, "notes_on_the_results": {"notes": ["The conductivity isn't settled, since the calculation gives its phonons a mean width of 51.8% of their frequencies, counting none as over 100%, which is too wide for the method, whose limit is 8%. That width may be the method's error, since the crystal has stiff bonds, with phonons up to 3490 cm⁻¹, and where such bonds swing, as in a molecular ion, this method can overstate four-phonon scattering. Without four-phonon scattering, whose calculated rates are unsure once they are so high, the mean width would be 5.9%. The fitted force constants give no imaginary phonon.", "Much of the heat would pass by tunnelling between modes, which this method overestimates in a crystal of weakly bound layers, chains or molecules. The solution itself came to 2.84 W/(m K), as a mean over directions. That and the figures below may be far off, and count as no values. In our tests, crystals that were too anharmonic mostly came out at 0.4 to 0.9 times their measured conductivities, but CuI at 4 times. The force constants were fitted to the forces in 92 randomly displaced supercells, with Born charges found by perturbation theory with r²SCAN.", "By direction, the solution came to 3.61 W/(m K) in the plane of a and b, and 1.31 along c. The lowest isn't settled, since much of it is tunnelling between modes, which this method overestimates across weakly bound layers or chains.", "The heat capacity is 2.02 MJ/(m³ K). In displacements as large as classical thermal motion's, the cubic forces are 26% of the harmonic ones. The strongest bonds set that figure, which says little of a loosely held atom. Over all the modes, most of which carry little heat, the phonons' widths are on average 51.8% of their frequencies, and would be 5.9% without four-phonon scattering. Four-phonon collisions make 51% of the scattering of those that carry the heat.", "Half of the heat is carried by phonons below 33 cm⁻¹, and nine tenths below 78, in a spectrum that reaches 3490 and whose widest gap runs from 1700 to 3384. Half is carried by free paths of over 3.7 nm, in modes that hold 0.56% of the heat capacity. Half is carried by phonons that are faster than 1.7 km/s, and half by those that live longer than 1.8 ps. These medians follow whichever modes still carry the heat, so more scattering can raise them.", "By frequency, in steps of 20 cm⁻¹ from zero, the shares of the heat are 26, 35, 23, 7, 3 and 2%, with 4% above 120. By branch, counted from the lowest at each wavevector, the first 6 carry 34, 17, 37, 2, 1 and 1%, and the other 27 together 8%.", "These are the 8 modes with the largest shares of the heat on this mesh of 729 wavevectors, each with its number of equivalent wavevectors, its frequency, speed and lifetime, and their joint share: branch 1 at q = (1/9, 0, 0), ×6, 14 cm⁻¹, 1.7 km/s, 14 ps, 8.4%; branch 3 at q = (1/9, 0, 0), ×6, 28 cm⁻¹, 3.4 km/s, 2.7 ps, 6.5%; branch 3 at q = (0, 0, 1/3), ×2, 19 cm⁻¹, 3.0 km/s, 13 ps, 6.4%; branch 3 at q = (1/9, 0, 1/3), ×6, 33 cm⁻¹, 3.1 km/s, 3.4 ps, 5.5%; branch 3 at q = (0, 1/9, 1/3), ×6, 33 cm⁻¹, 3.0 km/s, 1.9 ps, 2.7%; branch 1 at q = (0, 1/9, 1/3), ×6, 18 cm⁻¹, 1.8 km/s, 5.2 ps, 2.7%; branch 2 at q = (1/9, 0, 0), ×6, 16 cm⁻¹, 2.0 km/s, 3.0 ps, 2.4%; branch 1 at q = (1/9, 1/9, 0), ×6, 23 cm⁻¹, 1.6 km/s, 5.9 ps, 2.3%. The modes nearest Γ also stand for the longer waves that the mesh misses, so their shares, and those of the lowest frequencies, depend on the mesh. The four-phonon rates are sampled at random, so the lifetime and share of a mode that is scattered mostly that way can be far off.", "It would be 15% higher without four-phonon scattering, the same with one isotope of each element, and the same by relaxation times. Tunnelling between modes gives 93% of it, or 2.6 W/(m K), which is left out of the shares of the heat above. In grains of 100 nm, whose walls scatter every phonon, it is 2.82 W/(m K), or 99% as much. That includes 2.6 W/(m K) of tunnelling, which was calculated again with the walls' scattering added to the modes' widths. Of the heat in those grains, tunnelling aside, half is carried below 34 cm⁻¹ and nine tenths below 83, and the lowest three branches carry 87%. Tunnelling isn't calculated again for the mean values without four-phonon scattering and with one isotope of each element, but is held at 2.6 W/(m K).", "By the fitted force constants, the lowest optical mode at Γ is 75 cm⁻¹, moving the atoms mostly along c, with 51% of its kinetic energy on Br and 44% on Ba; and the lowest mode of the waves that double the cell, at q = (0, 0, 3/2), is 35 cm⁻¹, moving the atoms mostly perpendicular to c, with 56% of its kinetic energy on Ba and 43% on Br. Under 40 cm⁻¹ the fit can be off by tens of cm⁻¹, and can hide a weak instability. A mode can be low because its atoms are heavy, so these shares needn't show which atom is held most loosely.", "At 600 K its phonons are strongly damped. Heat then also shifts their frequencies, which is left out, and can change the value by a third or more. The widths and the four-phonon share may be too high, and the conductivity too low, since the crystal has stiff bonds, with phonons up to 3490 cm⁻¹, and where such bonds swing, as in a molecular ion, this method can overstate four-phonon scattering. Hydrogen's zero-point motion is large, and its effect on the force constants is left out. In our test, r²SCAN gave LiH 1.5 times its measured conductivity, and NaH 3 times a pressed pellet's.", "A separate calculation of its harmonic spectrum, by frozen waves, found no imaginary mode at its own wavevectors."]}, "run_times": {"this_property": ["Drawing of randomly displaced supercells: 1 s on 4 vCPUs (AMD EPYC).", "r²SCAN+rVV10 single point, 32 runs: from 10 s (33 atoms, 6 k-points) to 23 s (44 atoms, 6 k-points) on 4 vCPUs (Intel Xeon), summing to 8.7 min.", "r²SCAN+rVV10 single point, 64 runs: from 3 s (55 atoms, 2×2×2 k-mesh) to 78 s (55 atoms, 6 k-points) on 16 vCPUs, summing to 8.9 min.", "r²SCAN DFPT permittivity and Born charges with their ground state (11 atoms, 108 k-points, further k-points of its own for the field's response): 14 s on 16 vCPUs (Intel Xeon).", "phono3py and FourPhonon, phonon Boltzmann transport with three-phonon scattering and randomly sampled four-phonon processes, after a fit of force constants to given forces (11 atoms, 729 three-phonon q-points): 2.6 min on 16 vCPUs (AMD EPYC).", "Together these used 3.7 vCPU-hours."]}}